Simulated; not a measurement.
{"material": "amorphous AlSmO₃ on InGaAs₂", "family": "amorphous insulators on silicon, germanium and other cubic channels", "design": {"channel": "InGaAs2", "host": "Sm", "guest": "Al", "share": 0.5, "nitrogen": 0}, "what": "one periodic stack of amorphous AlSmO₃ and InGaAs₂(001), with two interfaces", "formula": "Al30Ga24In24Sm30As40O102", "method": "A stack is periodic, with two abrupt interfaces on InGaAs₂(001), and has no native oxide, interlayer, hydrogen or fixed charge. Both of the channel's faces end in Ga and In. The insulator has just enough extra anions to take the electrons of the faces' cut bonds. The channel is an unstrained, ordered cell of eight atoms, and not a random alloy. The insulator was melted and quenched between the faces by the learned potential PET-MAD, with every mass set to 25 u, under restraints that keep the channel whole, its back bonds free of anions, the anions apart and the film unpolarised. Then r²SCAN relaxed it for up to about eight steps at one k-point, with the channel's inner planes held, and lined up the two sides by the potentials at their atoms. The insulator's edges are medians over 6 cells of the glass alone, which PET-MAD quenched and r²SCAN relaxed. They are from PBE0 with 1/ε∞ of exact exchange, in one snapshot of PET-MAD's zero-point and 300 K vibrations. The channel's edges are HSE06's at r²SCAN's lattice, with the valence edge raised as spin–orbit coupling raises r²SCAN's. The code is our DFT code, but for the channel's lattice and spin–orbit shift and the glass's ε∞, which are VASP's.", "check_against_measurements": {"summary": "This method failed its check, against internal photoemission from one group on 12 channels and photoemission from seven groups on silicon. Between channels, a change in the insulator's conduction edge over the channel's valence edge was 0.68 eV off (root mean square), where 0.5 was allowed and predicting no change gives 0.70. A change of insulator was 0.69 eV off for electrons, against 0.64, and 0.87 for holes, against 0.92. Without silica, both were about twice as far off as predicting no change. Against internal photoemission, the conduction edges of insulators other than silica lay 0.5 eV too low on silicon, on average, and 0.5 eV too high on germanium. Barriers for holes were 0.7 eV too high on average, and Al₂O₃'s and HfO₂'s on silicon 0.9 to 2.3 eV too high. Nine of the alloy channels weren't compared, SiGe among them. The channel's gap, which the barrier for electrons subtracts, is unchecked, as are the density, the permittivity and the bonds.", "properties": {}}, "known_limit": "Where our DFT code holds a lanthanide's 4f shell in the core, it uses pslibrary's PAW files with an added f projector. That projector was set by agreement with VASP, so a repeat in VASP isn't wholly independent.", "caveats": ["The potential feels no long-range field, and it sets where the ions near the interface end up, and so the interface's dipole. Melting eight pairs again in r²SCAN moved their mean barriers by up to 0.7 eV, and the standard errors leave that out.", "A stack has a gap if r²SCAN gives it over 0.3 eV at its one k-point. The others are averaged in, and the mean is unsound if they are the majority.", "The learned potential treated Sm as Y. DFT has Sm with its 4f shell in the core, so the edges leave out any 4f levels.", "By our own rule, a cell is partly crystallised if its cations' strongest Bragg peak is over half a perfect crystal's. Glassy ones have 0.15 to 0.4 of it, and some lie between.", "The hybrid's gaps of these glasses can miss those of real films by about 2 eV either way. Silica's is 9.9 eV against a measured 8.9 (Afanas'ev and Stesmans, 2000)."], "against_photoemission": "This very pair wasn't compared. In the check's Al₂O₃ on InGaAs₂, the insulator's conduction edge over the channel's valence edge is 0.27 eV below one group's measured value, and the barrier for holes is 1.33 eV above what follows from that group's gap of the insulator. This design may miss by another amount.", "this_stack": {"electron_barrier_ev": 3.006, "hole_barrier_ev": 2.701, "r2scan_gap_at_one_k_point_ev": 1.527}, "mean_of_all_stacks": {"electron_barrier_ev": 2.776, "hole_barrier_ev": 2.931, "percent_with_a_gap": 100.0}, "partly_crystallised": false, "strongest_bragg_peak_of_the_cations": 0.17, "mean_atom_of_the_channel_faces": {"bonds_to_insulator_anions": 2.062, "bonds_to_insulator_cations": 0.062, "bonds_along_the_face": 0.0, "share_with_under_four_bonds": 0.0}, "largest_force_left_ev_angstrom": 0.053, "quench_ps": 13.8, "structure_from_learned_potential": {"lattice_angstrom": [[11.782, 0.0, 0.0], [0.0, 11.782, 0.0], [0.0, 0.0, 32.769]], "sites_fractional": [["Ga", 0.9741, 0.0086, 0.4423], ["In", 0.2526, 0.2754, 0.4634], ["Ga", 0.0464, 0.571, 0.4549], ["In", 0.2743, 0.7759, 0.4434], ["Ga", 0.4912, 0.985, 0.4428], ["In", 0.7203, 0.2138, 0.4427], ["Ga", 0.4639, 0.5014, 0.4477], ["In", 0.7762, 0.7791, 0.4466], ["As", 0.1113, 0.3851, 0.4134], ["As", 0.3731, 0.1347, 0.4107], ["As", 0.1141, 0.888, 0.4057], ["As", 0.383, 0.631, 0.3982], ["As", 0.6073, 0.3807, 0.4094], ["As", 0.8778, 0.1348, 0.3962], ["As", 0.6175, 0.8692, 0.4005], ["As", 0.8999, 0.6389, 0.4055], ["Ga", 0.0074, 0.2636, 0.3601], ["In", 0.2527, 0.0087, 0.3604], ["Ga", 0.0057, 0.7567, 0.3584], ["In", 0.2426, 0.4928, 0.3605], ["Ga", 0.4955, 0.2505, 0.3618], ["In", 0.7461, 0.9966, 0.3564], ["Ga", 0.5043, 0.7504, 0.3564], ["In", 0.7547, 0.5033, 0.3627], ["As", 0.1151, 0.125, 0.3146], ["As", 0.385, 0.375, 0.3146], ["As", 0.1151, 0.625, 0.3146], ["As", 0.385, 0.875, 0.3146], ["As", 0.6151, 0.125, 0.3146], ["As", 0.885, 0.375, 0.3146], ["As", 0.6151, 0.625, 0.3146], ["As", 0.885, 0.875, 0.3146], ["Ga", 0.0, 0.0, 0.2696], ["In", 0.25, 0.25, 0.2696], ["Ga", 0.0, 0.5, 0.2696], ["In", 0.25, 0.75, 0.2696], ["Ga", 0.5, 0.0, 0.2696], ["In", 0.75, 0.25, 0.2696], ["Ga", 0.5, 0.5, 0.2696], ["In", 0.75, 0.75, 0.2696], ["As", 0.1151, 0.375, 0.2247], ["As", 0.385, 0.125, 0.2247], ["As", 0.1151, 0.875, 0.2247], ["As", 0.385, 0.625, 0.2247], ["As", 0.6151, 0.375, 0.2247], ["As", 0.885, 0.125, 0.2247], ["As", 0.6151, 0.875, 0.2247], ["As", 0.885, 0.625, 0.2247], ["Ga", 0.0, 0.25, 0.1798], ["In", 0.25, 0.0, 0.1798], ["Ga", 0.0, 0.75, 0.1798], ["In", 0.25, 0.5, 0.1798], ["Ga", 0.5, 0.25, 0.1798], ["In", 0.75, 0.0, 0.1798], ["Ga", 0.5, 0.75, 0.1798], ["In", 0.75, 0.5, 0.1798], ["As", 0.1151, 0.125, 0.1348], ["As", 0.385, 0.375, 0.1348], ["As", 0.1151, 0.625, 0.1348], ["As", 0.385, 0.875, 0.1348], ["As", 0.6151, 0.125, 0.1348], ["As", 0.885, 0.375, 0.1348], ["As", 0.6151, 0.625, 0.1348], ["As", 0.885, 0.875, 0.1348], ["Ga", 0.0015, 0.0003, 0.0886], ["In", 0.2544, 0.2495, 0.0864], ["Ga", 0.0113, 0.4936, 0.093], ["In", 0.252, 0.7499, 0.0875], ["Ga", 0.5032, 0.9988, 0.0889], ["In", 0.756, 0.2401, 0.0879], ["Ga", 0.5021, 0.4929, 0.0893], ["In", 0.7549, 0.7464, 0.09], ["As", 0.1202, 0.3849, 0.0413], ["As", 0.4024, 0.132, 0.0391], ["As", 0.1317, 0.8946, 0.042], ["As", 0.3798, 0.6084, 0.0425], ["As", 0.6251, 0.3749, 0.0431], ["As", 0.8796, 0.1052, 0.04], ["As", 0.6197, 0.8705, 0.0454], ["As", 0.9142, 0.6327, 0.0519], ["Ga", 0.9937, 0.2508, 0.0052], ["In", 0.3008, 0.9828, 0.9936], ["Ga", 0.0077, 0.7699, 0.0023], ["In", 0.2137, 0.5456, 0.9902], ["Ga", 0.54, 0.2369, 0.9926], ["In", 0.7322, 0.9828, 0.9881], ["Ga", 0.5023, 0.737, 0.0055], ["In", 0.8089, 0.4754, 0.0158], ["O", 0.7479, 0.2593, 0.7502], ["O", 0.4644, 0.6728, 0.7204], ["Sm", 0.1595, 0.1803, 0.684], ["Al", 0.8167, 0.4873, 0.7134], ["Al", 0.9145, 0.8566, 0.6048], ["Sm", 0.0954, 0.7078, 0.7356], ["O", 0.6917, 0.5752, 0.7183], ["O", 0.9081, 0.6813, 0.8939], ["O", 0.608, 0.2762, 0.6525], ["O", 0.1249, 0.8786, 0.7585], ["Sm", 0.7975, 0.6383, 0.55], ["Sm", 0.4795, 0.58, 0.6106], ["O", 0.6267, 0.4727, 0.6036], ["Al", 0.3766, 0.8223, 0.5955], ["O", 0.552, 0.1914, 0.7201], ["O", 0.9174, 0.914, 0.6988], ["Sm", 0.615, 0.4912, 0.9403], ["O", 0.7764, 0.3705, 0.6801], ["O", 0.0438, 0.9363, 0.613], ["Sm", 0.0083, 0.0662, 0.9172], ["Al", 0.3778, 0.0001, 0.6624], ["O", 0.1574, 0.456, 0.5406], ["O", 0.4007, 0.4933, 0.6611], ["Sm", 0.3327, 0.101, 0.877], ["Al", 0.1292, 0.4151, 0.7253], ["Al", 0.2297, 0.401, 0.8165], ["O", 0.1644, 0.7531, 0.8598], ["O", 0.9713, 0.1128, 0.5642], ["Al", 0.771, 0.7872, 0.7847], ["O", 0.7012, 0.3332, 0.9177], ["O", 0.3358, 0.1179, 0.6918], ["O", 0.3656, 0.4083, 0.4779], ["Sm", 0.5053, 0.2631, 0.7841], ["O", 0.9963, 0.0961, 0.4875], ["Al", 0.5515, 0.5501, 0.7367], ["O", 0.6587, 0.3494, 0.8174], ["Sm", 0.4895, 0.8468, 0.9225], ["O", 0.9569, 0.3249, 0.531], ["O", 0.6019, 0.0796, 0.4685], ["O", 0.4542, 0.7567, 0.6363], ["O", 0.8768, 0.8302, 0.9808], ["O", 0.47, 0.4768, 0.8864], ["O", 0.8874, 0.7288, 0.6283], ["Al", 0.9914, 0.4, 0.8064], ["Al", 0.0345, 0.9757, 0.7326], ["O", 0.2595, 0.0616, 0.8164], ["O", 0.8575, 0.9264, 0.4665], ["O", 0.4778, 0.8944, 0.5667], ["O", 0.8123, 0.8744, 0.8255], ["Sm", 0.8089, 0.7436, 0.6902], ["Al", 0.1804, 0.6523, 0.8217], ["Al", 0.0386, 0.1942, 0.5246], ["O", 0.8965, 0.476, 0.7602], ["O", 0.0681, 0.2126, 0.9581], ["O", 0.6218, 0.1243, 0.9661], ["Sm", 0.9891, 0.816, 0.8582], ["Al", 0.4445, 0.3286, 0.9014], ["O", 0.3421, 0.3215, 0.8006], ["O", 0.8079, 0.9523, 0.6236], ["Sm", 0.1324, 0.3294, 0.9092], ["O", 0.6792, 0.9023, 0.9327], ["O", 0.7383, 0.4495, 0.5274], ["O", 0.4121, 0.837, 0.7886], ["O", 0.6376, 0.8288, 0.6771], ["O", 0.755, 0.2815, 0.5893], ["O", 0.7715, 0.5609, 0.964], ["Sm", 0.6633, 0.151, 0.8997], ["Sm", 0.0264, 0.5896, 0.6377], ["O", 0.4967, 0.9768, 0.8743], ["Al", 0.8548, 0.0209, 0.6679], ["O", 0.7579, 0.2052, 0.5068], ["O", 0.4898, 0.3384, 0.9531], ["O", 0.7514, 0.1066, 0.6922], ["O", 0.0379, 0.6586, 0.8018], ["Sm", 0.3007, 0.9777, 0.7601], ["O", 0.144, 0.9834, 0.6889], ["O", 0.488, 0.0586, 0.7763], ["Sm", 0.0904, 0.1394, 0.8185], ["O", 0.1063, 0.3368, 0.8402], ["O", 0.964, 0.1215, 0.6602], ["Sm", 0.551, 0.1688, 0.6023], ["Al", 0.3377, 0.5588, 0.8917], ["O", 0.6295, 0.7084, 0.5766], ["Al", 0.708, 0.3697, 0.6289], ["O", 0.5753, 0.6905, 0.9566], ["Sm", 0.2081, 0.7961, 0.9226], ["O", 0.5045, 0.2176, 0.8722], ["O", 0.2518, 0.3529, 0.6999], ["O", 0.7028, 0.728, 0.4992], ["O", 0.1775, 0.4638, 0.6243], ["Al", 0.0321, 0.0939, 0.612], ["O", 0.9216, 0.2662, 0.8004], ["O", 0.1172, 0.7473, 0.6645], ["O", 0.3706, 0.7029, 0.9005], ["O", 0.1531, 0.5475, 0.7008], ["O", 0.9121, 0.5012, 0.8349], ["Sm", 0.5933, 0.0072, 0.7175], ["O", 0.3968, 0.8349, 0.9808], ["O", 0.8759, 0.8343, 0.5542], ["Al", 0.8444, 0.3131, 0.9314], ["Sm", 0.4327, 0.3009, 0.683], ["O", 0.2562, 0.6684, 0.7749], ["O", 0.184, 0.6386, 0.4717], ["O", 0.3968, 0.4596, 0.567], ["O", 0.7422, 0.1186, 0.8264], ["Sm", 0.6283, 0.8814, 0.6069], ["O", 0.5169, 0.4063, 0.7351], ["O", 0.0974, 0.1202, 0.7461], ["O", 0.8837, 0.729, 0.7536], ["Al", 0.852, 0.0167, 0.8156], ["O", 0.4214, 0.9069, 0.7037], ["Al", 0.4953, 0.7833, 0.6865], ["O", 0.2887, 0.9136, 0.6275], ["Sm", 0.8514, 0.0015, 0.5289], ["O", 0.7189, 0.5591, 0.8881], ["Al", 0.8935, 0.6019, 0.7918], ["O", 0.1846, 0.2281, 0.5207], ["O", 0.3003, 0.9686, 0.9282], ["O", 0.139, 0.146, 0.8834], ["O", 0.8512, 0.168, 0.9153], ["O", 0.1244, 0.4376, 0.7775], ["O", 0.9699, 0.0193, 0.8491], ["O", 0.6669, 0.8735, 0.7618], ["O", 0.5366, 0.2322, 0.538], ["O", 0.9065, 0.5789, 0.6864], ["O", 0.2422, 0.5006, 0.9292], ["O", 0.4916, 0.5794, 0.4973], ["Al", 0.0104, 0.4687, 0.5396], ["Sm", 0.2482, 0.3243, 0.5835], ["Sm", 0.5524, 0.9321, 0.8142], ["Al", 0.8734, 0.5357, 0.8862], ["O", 0.05, 0.8876, 0.9147], ["Sm", 0.5561, 0.4175, 0.5355], ["O", 0.3056, 0.2846, 0.8977], ["O", 0.4179, 0.8647, 0.4709], ["O", 0.6694, 0.0327, 0.5555], ["Sm", 0.2954, 0.5589, 0.5224], ["Al", 0.1468, 0.8854, 0.6494], ["O", 0.3942, 0.2483, 0.6178], ["Sm", 0.9164, 0.2021, 0.7306], ["Al", 0.768, 0.2562, 0.8033], ["Sm", 0.6274, 0.5242, 0.8334], ["O", 0.9403, 0.5319, 0.5811], ["O", 0.9154, 0.0347, 0.7674], ["Sm", 0.773, 0.7323, 0.939], ["O", 0.5069, 0.5963, 0.7887], ["O", 0.9607, 0.559, 0.5006], ["O", 0.5179, 0.0192, 0.6423], ["Sm", 0.5277, 0.76, 0.5198], ["O", 0.3583, 0.7014, 0.5635], ["O", 0.8691, 0.3319, 0.9847], ["O", 0.031, 0.3222, 0.7064], ["O", 0.2538, 0.5318, 0.8445], ["Al", 0.6823, 0.2484, 0.701], ["Al", 0.2564, 0.4815, 0.6682], ["O", 0.1228, 0.6935, 0.9728], ["Al", 0.4034, 0.697, 0.7716], ["O", 0.9385, 0.4134, 0.9089], ["Al", 0.8063, 0.3207, 0.5409], ["Al", 0.6263, 0.1295, 0.5181], ["O", 0.1492, 0.1836, 0.6158], ["O", 0.7521, 0.6502, 0.8066]]}, "structure_after_r2scan": {"lattice_angstrom": [[11.782, 0.0, 0.0], [0.0, 11.782, 0.0], [0.0, 0.0, 32.769]], "sites_fractional": [["Ga", 0.9669, 0.0036, 0.4402], ["In", 0.2444, 0.2668, 0.4613], ["Ga", 0.0387, 0.5645, 0.4542], ["In", 0.2636, 0.775, 0.4427], ["Ga", 0.4841, 0.9816, 0.4403], ["In", 0.7161, 0.2073, 0.4438], ["Ga", 0.4471, 0.5046, 0.4411], ["In", 0.7714, 0.766, 0.4478], ["As", 0.105, 0.3802, 0.4123], ["As", 0.3708, 0.1338, 0.4091], ["As", 0.1085, 0.8867, 0.4042], ["As", 0.3693, 0.6356, 0.3939], ["As", 0.6032, 0.3781, 0.4097], ["As", 0.8717, 0.1343, 0.3955], ["As", 0.614, 0.8624, 0.4013], ["As", 0.8969, 0.6343, 0.4044], ["Ga", 0.0047, 0.2604, 0.3596], ["In", 0.251, 0.0058, 0.3598], ["Ga", 0.0029, 0.7544, 0.3581], ["In", 0.2361, 0.4866, 0.3594], ["Ga", 0.4948, 0.2489, 0.3613], ["In", 0.7419, 0.9917, 0.3569], ["Ga", 0.5025, 0.7494, 0.3556], ["In", 0.752, 0.4999, 0.3629], ["As", 0.1151, 0.125, 0.3146], ["As", 0.385, 0.375, 0.3146], ["As", 0.1151, 0.625, 0.3146], ["As", 0.385, 0.875, 0.3146], ["As", 0.6151, 0.125, 0.3146], ["As", 0.885, 0.375, 0.3146], ["As", 0.6151, 0.625, 0.3146], ["As", 0.885, 0.875, 0.3146], ["Ga", 0.0, 0.0, 0.2696], ["In", 0.25, 0.25, 0.2696], ["Ga", 0.0, 0.5, 0.2696], ["In", 0.25, 0.75, 0.2696], ["Ga", 0.5, 0.0, 0.2696], ["In", 0.75, 0.25, 0.2696], ["Ga", 0.5, 0.5, 0.2696], ["In", 0.75, 0.75, 0.2696], ["As", 0.1151, 0.375, 0.2247], ["As", 0.385, 0.125, 0.2247], ["As", 0.1151, 0.875, 0.2247], ["As", 0.385, 0.625, 0.2247], ["As", 0.6151, 0.375, 0.2247], ["As", 0.885, 0.125, 0.2247], ["As", 0.6151, 0.875, 0.2247], ["As", 0.885, 0.625, 0.2247], ["Ga", 0.0, 0.25, 0.1798], ["In", 0.25, 0.0, 0.1798], ["Ga", 0.0, 0.75, 0.1798], ["In", 0.25, 0.5, 0.1798], ["Ga", 0.5, 0.25, 0.1798], ["In", 0.75, 0.0, 0.1798], ["Ga", 0.5, 0.75, 0.1798], ["In", 0.75, 0.5, 0.1798], ["As", 0.1151, 0.125, 0.1348], ["As", 0.385, 0.375, 0.1348], ["As", 0.1151, 0.625, 0.1348], ["As", 0.385, 0.875, 0.1348], ["As", 0.6151, 0.125, 0.1348], ["As", 0.885, 0.375, 0.1348], ["As", 0.6151, 0.625, 0.1348], ["As", 0.885, 0.875, 0.1348], ["Ga", 0.0025, 0.9977, 0.0901], ["In", 0.2544, 0.2475, 0.0873], ["Ga", 0.0109, 0.4936, 0.0937], ["In", 0.2528, 0.7478, 0.0882], ["Ga", 0.5009, 0.9998, 0.0897], ["In", 0.7554, 0.2399, 0.0889], ["Ga", 0.5038, 0.4907, 0.0905], ["In", 0.7519, 0.7484, 0.091], ["As", 0.1178, 0.3802, 0.0436], ["As", 0.3963, 0.1271, 0.0412], ["As", 0.1291, 0.8909, 0.044], ["As", 0.3782, 0.6014, 0.0453], ["As", 0.6222, 0.3722, 0.0449], ["As", 0.8763, 0.0994, 0.0437], ["As", 0.6159, 0.8715, 0.0473], ["As", 0.9087, 0.6319, 0.0546], ["Ga", 0.9908, 0.2427, 0.0095], ["In", 0.2954, 0.9751, 0.9959], ["Ga", 0.0027, 0.7646, 0.006], ["In", 0.2129, 0.5365, 0.994], ["Ga", 0.5331, 0.2333, 0.9956], ["In", 0.7317, 0.9845, 0.9915], ["Ga", 0.4977, 0.7351, 0.0102], ["In", 0.8083, 0.4712, 0.0186], ["O", 0.7335, 0.2413, 0.7557], ["O", 0.4592, 0.6567, 0.7209], ["Sm", 0.1546, 0.1704, 0.6838], ["Al", 0.819, 0.4795, 0.7176], ["Al", 0.91, 0.8429, 0.6066], ["Sm", 0.0802, 0.6937, 0.7367], ["O", 0.6936, 0.5657, 0.7226], ["O", 0.9084, 0.6651, 0.8963], ["O", 0.6106, 0.2858, 0.656], ["O", 0.1069, 0.8668, 0.7649], ["Sm", 0.7848, 0.619, 0.5573], ["Sm", 0.4992, 0.5601, 0.6105], ["O", 0.6797, 0.5019, 0.6183], ["Al", 0.3654, 0.8097, 0.5959], ["O", 0.5484, 0.1779, 0.721], ["O", 0.9085, 0.9125, 0.7023], ["Sm", 0.6046, 0.4875, 0.9464], ["O", 0.7867, 0.3553, 0.6872], ["O", 0.0392, 0.9231, 0.6146], ["Sm", 0.0019, 0.0471, 0.9246], ["Al", 0.374, 0.9875, 0.6626], ["O", 0.151, 0.4407, 0.5398], ["O", 0.4026, 0.4823, 0.6625], ["Sm", 0.3258, 0.0946, 0.8785], ["Al", 0.1292, 0.4069, 0.7271], ["Al", 0.2249, 0.3838, 0.8195], ["O", 0.1701, 0.733, 0.8615], ["O", 0.9693, 0.1013, 0.5631], ["Al", 0.7654, 0.7722, 0.7878], ["O", 0.6874, 0.3224, 0.9268], ["O", 0.332, 0.1009, 0.694], ["O", 0.3634, 0.398, 0.4731], ["Sm", 0.5066, 0.2436, 0.7881], ["O", 0.9873, 0.0888, 0.4856], ["Al", 0.5516, 0.5405, 0.7393], ["O", 0.658, 0.3307, 0.8246], ["Sm", 0.4861, 0.8443, 0.9262], ["O", 0.9449, 0.3119, 0.5304], ["O", 0.5972, 0.0709, 0.4671], ["O", 0.4423, 0.7388, 0.6354], ["O", 0.8783, 0.8361, 0.9836], ["O", 0.4661, 0.4652, 0.8895], ["O", 0.877, 0.7137, 0.6286], ["Al", 0.9859, 0.3896, 0.8088], ["Al", 0.0235, 0.9645, 0.7369], ["O", 0.2502, 0.0475, 0.8182], ["O", 0.8563, 0.9141, 0.4636], ["O", 0.4642, 0.8869, 0.5677], ["O", 0.7926, 0.8621, 0.8293], ["Sm", 0.7981, 0.7344, 0.6929], ["Al", 0.1783, 0.6334, 0.8229], ["Al", 0.0303, 0.1844, 0.5229], ["O", 0.8948, 0.4637, 0.7644], ["O", 0.0698, 0.1989, 0.9647], ["O", 0.6095, 0.1142, 0.9727], ["Sm", 0.9915, 0.7998, 0.8579], ["Al", 0.4376, 0.32, 0.9056], ["O", 0.3355, 0.3014, 0.8038], ["O", 0.8055, 0.941, 0.6255], ["Sm", 0.1202, 0.3226, 0.9135], ["O", 0.6808, 0.914, 0.9345], ["O", 0.7202, 0.437, 0.5293], ["O", 0.3981, 0.821, 0.7877], ["O", 0.6245, 0.8104, 0.6765], ["O", 0.7488, 0.2774, 0.5926], ["O", 0.7719, 0.5585, 0.9677], ["Sm", 0.6526, 0.1199, 0.9027], ["Sm", 0.0247, 0.5722, 0.6387], ["O", 0.5018, 0.975, 0.8765], ["Al", 0.8524, 0.0155, 0.6683], ["O", 0.7419, 0.2006, 0.5083], ["O", 0.4707, 0.3318, 0.9584], ["O", 0.7494, 0.1035, 0.6918], ["O", 0.0331, 0.6386, 0.8065], ["Sm", 0.286, 0.9661, 0.7584], ["O", 0.1405, 0.9632, 0.6938], ["O", 0.4883, 0.0413, 0.7781], ["Sm", 0.0758, 0.1242, 0.8209], ["O", 0.098, 0.3271, 0.8431], ["O", 0.963, 0.1117, 0.6583], ["Sm", 0.561, 0.1658, 0.6042], ["Al", 0.338, 0.5506, 0.892], ["O", 0.6123, 0.6971, 0.5757], ["Al", 0.7226, 0.3694, 0.6347], ["O", 0.5769, 0.6934, 0.9628], ["Sm", 0.2095, 0.7711, 0.9271], ["O", 0.4966, 0.2082, 0.8777], ["O", 0.2499, 0.3445, 0.7025], ["O", 0.6996, 0.7232, 0.5011], ["O", 0.1823, 0.4458, 0.6248], ["Al", 0.03, 0.0788, 0.6104], ["O", 0.9155, 0.2561, 0.8032], ["O", 0.1094, 0.736, 0.6643], ["O", 0.384, 0.6923, 0.8996], ["O", 0.154, 0.5361, 0.701], ["O", 0.9021, 0.4848, 0.8389], ["Sm", 0.5893, 0.9917, 0.7176], ["O", 0.3835, 0.8216, 0.9854], ["O", 0.8727, 0.8204, 0.5562], ["Al", 0.8302, 0.2999, 0.9373], ["Sm", 0.4297, 0.2905, 0.6861], ["O", 0.248, 0.6496, 0.7754], ["O", 0.1748, 0.636, 0.4698], ["O", 0.4122, 0.4463, 0.5627], ["O", 0.7373, 0.1055, 0.8312], ["Sm", 0.6211, 0.8696, 0.6069], ["O", 0.5254, 0.3952, 0.7395], ["O", 0.0876, 0.1081, 0.7466], ["O", 0.881, 0.7172, 0.7587], ["Al", 0.8415, 0.001, 0.8207], ["O", 0.413, 0.8898, 0.7028], ["Al", 0.4826, 0.7654, 0.6857], ["O", 0.282, 0.903, 0.6289], ["Sm", 0.8456, 0.9859, 0.5279], ["O", 0.7125, 0.5526, 0.8927], ["Al", 0.8874, 0.588, 0.7967], ["O", 0.1766, 0.2163, 0.5176], ["O", 0.3015, 0.9578, 0.9313], ["O", 0.1289, 0.1358, 0.8879], ["O", 0.8414, 0.1534, 0.9247], ["O", 0.1213, 0.4225, 0.7797], ["O", 0.9562, 0.0027, 0.8555], ["O", 0.6647, 0.8498, 0.7606], ["O", 0.5196, 0.2115, 0.5372], ["O", 0.9115, 0.5725, 0.6925], ["O", 0.2402, 0.5133, 0.9317], ["O", 0.4752, 0.5801, 0.4903], ["Al", 0.0043, 0.4526, 0.5383], ["Sm", 0.2502, 0.3053, 0.582], ["Sm", 0.5453, 0.9056, 0.8156], ["Al", 0.8646, 0.5222, 0.8898], ["O", 0.0514, 0.8656, 0.9176], ["Sm", 0.5369, 0.3938, 0.517], ["O", 0.2973, 0.2853, 0.8986], ["O", 0.404, 0.8672, 0.4685], ["O", 0.6626, 0.0192, 0.5546], ["Sm", 0.2862, 0.5551, 0.5215], ["Al", 0.1422, 0.8742, 0.6515], ["O", 0.3966, 0.2389, 0.6197], ["Sm", 0.9088, 0.1974, 0.7316], ["Al", 0.7647, 0.2407, 0.8079], ["Sm", 0.6186, 0.5082, 0.8373], ["O", 0.9371, 0.5083, 0.5814], ["O", 0.9119, 0.0235, 0.7741], ["Sm", 0.7734, 0.7315, 0.9405], ["O", 0.5013, 0.5889, 0.7902], ["O", 0.9564, 0.5436, 0.4997], ["O", 0.5147, 0.0112, 0.6441], ["Sm", 0.5168, 0.7586, 0.517], ["O", 0.3406, 0.6977, 0.5615], ["O", 0.8663, 0.3241, 0.9899], ["O", 0.0298, 0.3179, 0.7067], ["O", 0.2538, 0.5158, 0.8461], ["Al", 0.6767, 0.2427, 0.7048], ["Al", 0.2583, 0.4707, 0.669], ["O", 0.1144, 0.6795, 0.9795], ["Al", 0.3938, 0.6811, 0.7712], ["O", 0.9234, 0.3991, 0.9136], ["Al", 0.7949, 0.3124, 0.5429], ["Al", 0.6152, 0.1146, 0.5177], ["O", 0.1512, 0.1617, 0.6139], ["O", 0.7478, 0.6376, 0.8109]]}, "definitions": "The barrier for holes is the channel's valence edge less the insulator's, and that for electrons is the insulator's conduction edge less the channel's. By our own rule, the glass's valence edge passes over one filled level for every 20 anions, which in oxides usually puts it 0.2 to 0.7 eV under the highest, and with nitrogen can put it further. Its conduction edge passes over up to as many empty levels that are spread over fewer than ten atoms.", "run_times": ["r²SCAN and HSE06 on the channel's crystal in our DFT code (8 atoms): 279 s on 16 vCPUs (AMD EPYC).", "melt, quench and vibrations of the glass with PET-MAD, 6 runs (105 atoms): 2,243 to 2,611 s each on 4 vCPUs (AMD EPYC).", "r²SCAN relaxation of the glass in our DFT code, 6 runs (105 atoms): 200 to 678 s each on 16 vCPUs (AMD EPYC, Intel Xeon).", "levels of the glass in our DFT code, once with HSE06 and twice with dielectric-dependent PBE0, 6 runs (105 atoms): 163 to 250 s each on 16 vCPUs (AMD EPYC).", "melt and quench of the insulator on the channel with PET-MAD, 10 runs (250 atoms): 831 to 1,536 s each on 16 vCPUs (AMD EPYC, Intel Xeon).", "r²SCAN relaxation of the stack in our DFT code, 10 runs (250 atoms): 314 to 713 s each on 16 vCPUs (AMD EPYC, Intel Xeon)."]}